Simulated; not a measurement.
{"formula": "BaMgF4", "space_group": "Cmcm", "property": "Seebeck coefficient against doping and temperature", "of": {"carriers": "holes"}, "method": {"name": "Boltzmann equation at a constant relaxation time, on r²SCAN's bands with spin–orbit coupling", "program": "The DFT code and BoltzTraP2 26.3.1", "known_error": "In our only tests with gaps over 1 eV in r²SCAN, on three oxides and TiCoSb, whose gaps reach 2.2 eV, it fell short of all 14 measured coefficients, typically by a third."}, "notes": ["BoltzTraP2 interpolated the bands from 113 k-points that symmetry leaves distinct, and misses further points near the edges by about 3 meV.", "Each mass is that of one parabolic band with as many holes and the same conductivity or Seebeck coefficient.", "The values without an axis are for grains of all orientations side by side.", "While one sign of carrier conducts, the coefficient depends on how the relaxation time changes with energy, and not on its length. The second set of values has scattering in proportion to the density of states, which in doped crystals missed measurements by more, nearly always falling short, and sometimes had the wrong sign.", "Doping only moves the Fermi level in the static crystal's bands, which is crude at 10²¹ per cm³. Phonon drag and polarons are left out, and whether the crystal can be so doped or so heated isn't calculated.", "The remaining notes are on the crystal's structure and ground state.", "A real form can lie above another if it is made at high pressure or temperature. DFT can also misrank two forms, as r²SCAN puts rutile above anatase, and hcp Co above bcc.", "The gap of a halide in r²SCAN is typically 25 to 35% too narrow, by our tests."], "caution": "Some of these results are doubtful; see the notes after them.", "values": {"net_doping_per_cm3": [1e+18, 1e+19, 1e+20, 1e+21], "seebeck_coefficient_microvolt_per_K": {"300 K": [811, 613, 416, 228], "600 K": [900, 702, 504, 308], "900 K": [941, 743, 544, 347]}, "seebeck_coefficient_with_scattering_by_density_of_states_microvolt_per_K": {"300 K": [664, 466, 272, 106], "600 K": [816, 618, 421, 232], "900 K": [890, 692, 494, 300]}, "seebeck_coefficient_by_axis_microvolt_per_K": {"a": {"300 K": [812, 614, 416, 222], "600 K": [886, 687, 489, 292], "900 K": [926, 728, 530, 332]}, "b": {"300 K": [823, 625, 429, 250], "600 K": [936, 738, 539, 344], "900 K": [966, 768, 570, 372]}, "c": {"300 K": [800, 602, 406, 225], "600 K": [899, 701, 503, 307], "900 K": [942, 744, 546, 348]}}, "conductivity_over_relaxation_time_1e18_per_ohm_m_s": {"300 K": [0.0034, 0.034, 0.34, 3.1], "600 K": [0.0022, 0.022, 0.22, 2.1], "900 K": [0.0018, 0.018, 0.18, 1.7]}, "conductivity_over_relaxation_time_by_axis_1e18_per_ohm_m_s": {"a": {"300 K": [0.006, 0.06, 0.59, 5.5], "600 K": [0.0035, 0.035, 0.35, 3.4], "900 K": [0.0027, 0.027, 0.27, 2.6]}, "b": {"300 K": [0.002, 0.019, 0.19, 1.7], "600 K": [0.0016, 0.016, 0.16, 1.5], "900 K": [0.0015, 0.015, 0.15, 1.5]}, "c": {"300 K": [0.0024, 0.024, 0.23, 2.0], "600 K": [0.0015, 0.015, 0.14, 1.4], "900 K": [0.0012, 0.012, 0.12, 1.2]}}, "fermi_level_below_the_valence_band_top_eV": {"300 K": [-0.17, -0.11, -0.05, 0.01], "600 K": [-0.42, -0.3, -0.18, -0.06], "900 K": [-0.68, -0.5, -0.32, -0.14]}, "conductivity_mass_in_electron_masses": {"300 K": [8.2, 8.2, 8.3, 9.1], "600 K": [13, 13, 13, 13], "900 K": [16, 16, 16, 16]}, "seebeck_mass_in_electron_masses": {"300 K": [12, 12, 12, 12], "600 K": [12, 12, 12, 12], "900 K": [11, 11, 11, 11]}, "highest_power_factor_over_relaxation_time_1e10_W_per_m_K2_s": {"300 K": 16, "600 K": 20, "900 K": 21}, "doping_at_that_power_factor_per_cm3": {"300 K": 1e+21, "600 K": 1e+21, "900 K": 1e+21}, "seebeck_coefficient_at_that_power_factor_microvolt_per_K": {"300 K": 228, "600 K": 308, "900 K": 347}, "gap_of_these_bands_eV": 8.13}, "structure": {"cell": {"a": 4.153, "b": 14.263, "c": 5.751}, "sites": [["Ba", "4c", 0, 0.3563, 0.25], ["Mg", "4c", 0, 0.0914, 0.25], ["F", "4a", 0, 0, 0], ["F", "4c", 0, 0.5843, 0.25], ["F", "8f", 0, 0.1869, 0.0114]], "relaxed_in": "r²SCAN", "starting_structure": "a calculated one from the Materials Project"}, "ground_state": {"method": "r²SCAN", "program": "dft", "energy_above_hull_meV_per_atom": 12, "magnetic_order": "none"}, "notes_on_the_results": {"notes": ["The holes are so heavy that they may hop rather than move in bands, which the calculation assumes.", "The bands have a gap of 8.13 eV, against a gap of 8.16 eV without spin–orbit coupling.", "Within 0.3 eV of their top, the valence bands have maxima at Γ (one valley), at the zone-boundary point k = (0.5, 0.5, 0.5) (one valley, shared by 2 bands, 0.04 eV lower), at Γ (one valley, 0.06 eV lower), at the zone-boundary point k = (0.5, 0.5, 0) (2 valleys, 0.08 eV lower) and further off at other points. Here k is in the reciprocal axes of the conventional cell. Valleys with a barrier of under 15 meV between them count as one.", "The highest power factor is sought among the dopings of 10¹⁷ to 10²¹ per cm³ that give the coefficient the carriers' own sign, and leave the Fermi level within 0.5 eV of the gap. At 300, 600 and 900 K it is still rising at one of those limits.", "The remaining notes are on the crystal's structure and ground state.", "Another structure of this formula, a measured one (COD 2104451) in space group Cmc2_1, lies 8 meV per atom below the crystal."]}, "run_times": {"this_property": ["r²SCAN+SOC single point with band energies, 3 runs (12 atoms, 48 k-points): from 9 s (bands at 27 k-points) to 14 s (bands at 64 k-points) on 16 vCPUs (AMD EPYC), summing to 35 s.", "BoltzTraP2, band interpolation and Boltzmann transport (12 atoms, 17 bands, 113 irreducible k-points): 7 s on 4 vCPUs (AMD EPYC).", "BoltzTraP2, band interpolation and search for valleys (12 atoms, 17 bands, 113 irreducible k-points): 3 s on 4 vCPUs (AMD EPYC).", "Together these used 10 vCPU-minutes."]}}